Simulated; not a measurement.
{"fragment": "TaI4", "formula": "TaI4", "face": "ε-TaN(10-11)", "about": "Part of a network of reactions for the thermal atomic layer deposition of TaN on itself. The slab was cut from the crystal at rev-vdW-DF2's lattice (a = 5.210, c = 2.913 Å), and is 9.2 Å thick, with its lowest 58% of atoms held and N outermost. In rev-vdW-DF2 it had the lowest surface energy of 12 endings with the film's own formula, of 4 low-index faces that aren't polar, each in its smallest cell. In rev-vdW-DF2's tests of this slab with Cl, CO and an adatom, a finer k-mesh than the energies' moved an energy of adsorption by up to 0.02 eV (0.7%), a wider cell (where the site was the same) by 0.006 eV (0.3%), and more held layers by 0.03 eV (1.1%), where the percentages are of those energies' mean size. Vibrations are taken on a rigid slab, so by the reduced mass the stretch of a bond to one of its N, other than H's, can be a quarter or more too low. The film is taken to be this form of the crystal, though it may grow in another, or be amorphous.", "method": "Plane-wave PAW DFT. rev-vdW-DF2 made the structures and vibrations, from starts that learned potentials proposed, and r²SCAN+rVV10, optB88-vdW and RPBE are single points on those structures. optB88-vdW is close kin to rev-vdW-DF2, so their agreement shows little, and RPBE has no dispersion, so it binds large fragments too weakly. A star marks what is adsorbed. Each fragment is alone in its cell on a clean face, where a film that grows is crowded and rough. Energies are electronic, with no zero-point energy unless they say so. The slab is Ta48N48, with its lowest 56 atoms held, in a cell of 1.12 nm² by 27.5 Å, with a dipole correction. Its k-mesh is 2×2 shifted for structures and 3×3 shifted for energies, which are extrapolated from a Gaussian smearing of 0.2 eV. Each energy had a search for lower electronic states. rev-vdW-DF2's also tested for a magnet, and the other methods have spin only where it found one. Free molecules and solids were relaxed in rev-vdW-DF2 too, in cells and meshes of their own, and each method has one cutoff for them and the slab. Atoms count as bonded within 1.22 times the sum of their covalent radii plus 0.1 Å, and hollows of different stacking aren't told apart. Wavenumbers are with the slab held still, so by the reduced mass the stretch of a bond to one of its atoms is too low, by up to about half where that atom is much the lighter.", "search": "The learned potential PET-MAD relaxed 112 starts, which were made by docking it at random sites. It then tried 96 changes to the lowest. Another learned potential relaxed 144 more starts. DFT relaxed 3 of the proposed structures.", "known_errors": ["Against 9 binding energies of H, O and small molecules on Ru, Rh and Ir, derived from measurements, the mean absolute error was 0.33 eV (29% of the mean size) in rev-vdW-DF2, 0.49 (43%) in r²SCAN+rVV10, 0.33 (29%) in optB88-vdW and 0.29 (25%) in RPBE. In rev-vdW-DF2, all of them were too strong. RPBE's error is mostly that of NH₃ and two alkanes, which it binds too weakly or not at all. In rev-vdW-DF2, 7 differences between them of over 0.2 eV (0.61 on average) were 25% off, and 100% had the right sign. So rev-vdW-DF2 missed our pass mark (0.2 eV and 25%, with differences under 50% off and 85% right in sign). Trends between faces are barely tested. No measured case had a halogen, a precursor or a large ligand, or was on Mo or a compound.", "In all 26 whole reactions that were checked against tabulated enthalpies (of metal halides, carbonyls and RuO₄), all four methods put the way from the gaseous precursor to the film too far uphill, by a mean 1.6 to 1.9 eV a molecule (47% to 57% of the mean size). Their spread doesn't show this error, and how it's shared among the steps is unknown.", "A random 75 early fragments were searched again, about three times as hard and from another seed. In rev-vdW-DF2 that found a state over 0.1 eV lower (3% of a mean formation energy) in 6 of them, by at most 0.8 eV. The larger ones among them had had about 50 to 65 starts on PET-MAD, where later ones have 112."], "first_starts_that_became_something_else_on_PET-MAD": {"TaI3* + I*": 48, "TaI2* + 2 I*": 10}, "adsorption_energy_eV": {"reaction": "TaI4(g) → TaI4*", "unpaired_electrons_in_the_gas": 1, "rev-vdW-DF2": -5.47, "r²SCAN+rVV10": -5.76, "optB88-vdW": -5.49, "RPBE": -3.37, "range": "2.39 eV, 48% of their mean size (0.29 eV without RPBE)", "signs": "agree"}, "formation_energy_eV": {"reaction": "Ta(solid) + 4 HI(g) → TaI4* + 2 H2(g)", "rev-vdW-DF2": -7.52, "r²SCAN+rVV10": -8.12, "optB88-vdW": -7.84, "RPBE": -5.54, "range": "2.58 eV, 36% of their mean size (0.60 eV without RPBE)", "signs": "agree"}, "desorption": {"about": "Whole, by detailed balance with an ideal gas, assuming that every collision sticks with no barrier, on 15 sites a nm². It may react sooner. The adsorbate's atoms vibrate harmonically on a rigid slab, with imaginary modes and those under 50 cm⁻¹ raised to that, which understates the entropy of what is loosely bound.", "°C": [200, 300, 400], "rev-vdW-DF2_zero_point_change_on_adsorbing_eV": 0.02, "free_energy_of_adsorption_at_10_Pa_eV": {"rev-vdW-DF2": [-4.0, -3.71, -3.42], "r²SCAN+rVV10": [-4.29, -4.0, -3.71], "optB88-vdW": [-4.02, -3.73, -3.44], "RPBE": [-1.9, -1.61, -1.32]}, "log10_rate_constant_per_s": {"rev-vdW-DF2": [-39.1, -29.1, -22.2], "r²SCAN+rVV10": [-42.2, -31.7, -24.4], "optB88-vdW": [-39.4, -29.4, -22.4], "RPBE": [-16.8, -10.7, -6.5], "range": [25.4, 21.0, 17.9], "range_without_RPBE": [3.1, 2.6, 2.2]}}, "in_rev-vdW-DF2": {"bonded": "Ta to 1 N and 3 Ta; I to 2 Ta (×2); I to 1 Ta", "bonds_to_the_slab_Å": {"Ta1–N(s)": [2.0], "Ta1–Ta(s)": [2.8, 2.8, 3.55], "I2–Ta(s)": [2.91, 3.15], "I3–Ta(s)": [2.82, 3.19], "I4–Ta(s)": [2.96]}, "own_bonds_Å": {"Ta1–I2": 2.91, "Ta1–I3": 3.12, "Ta1–I4": 3.0, "Ta1–I5": 2.72}, "bader_charge_e": -0.55, "bader_charges_e": {"Ta1": 1.29, "I2": -0.45, "I3": -0.43, "I4": -0.48, "I5": -0.47}, "work_function_eV": {"clean": 4.28, "with_it": 4.84}, "d_band_centre_of_the_bonded_atoms_when_clean_eV": 0.89, "largest_move_of_a_slab_atom_Å": 0.17, "wavenumbers_cm-1": "18 32 36 46 59 65 70 78 87 99 107 122 133 155 192", "structure_Å": "Ta1 0.00 0.00 1.52; I2 -2.63 -1.21 1.79; I3 2.69 1.56 1.74; I4 2.03 -2.13 2.10; I5 -0.50 1.15 3.93; Ta(s) -0.52 -2.17 -1.24; Ta(s) 1.34 0.40 -0.91; Ta(s) -1.88 0.39 -0.52; N(s) -0.20 1.45 0.16; Ta(s) -4.08 -2.20 -0.83; Ta(s) 3.53 3.04 -0.51; Ta(s) 3.50 -2.17 -0.48"}, "doubts": ["Some of these results are doubtful; see the notes after them."], "notes_on_the_results": {"doubts": ["In DFT 2 of its 3 starts didn't stay whole, and the lowest of those became TaI2* + 2 I*, so this minimum may be a high and short-lived one, whose energy is no guide to how strongly the face binds it."]}, "run_times": ["a search for a fragment's poses with the learned potential PET-MAD (101 atoms): 571 s on 16 vCPUs (Intel Xeon).", "relaxations with a learned potential, and not DFT (101 atoms): 23 s on one shared H100.", "rev-vdW-DF2 relaxation of a slab, 4 runs (96 to 101 atoms): 72 to 939 s each on 16 vCPUs (AMD EPYC, Intel Xeon).", "rev-vdW-DF2 single point on a slab, with a search for lower electronic states, 3 runs (96 to 101 atoms): 88 to 1,337 s each on 16 vCPUs (AMD EPYC, Intel Xeon).", "r²SCAN+rVV10 single point on a slab, with a search for lower electronic states, 2 runs (96 to 101 atoms): 280 to 635 s each on 16 vCPUs (AMD EPYC, Intel Xeon).", "optB88-vdW single point on a slab, with a search for lower electronic states, 2 runs (96 to 101 atoms): 127 to 191 s each on 16 vCPUs (Intel Xeon).", "RPBE single point on a slab, with a search for lower electronic states, 2 runs (96 to 101 atoms): 65 to 103 s each on 16 vCPUs (AMD EPYC, Intel Xeon).", "rev-vdW-DF2 force constants of an adsorbate by finite differences in the DFT code (101 atoms): 805 s on 16 vCPUs (AMD EPYC)."]}